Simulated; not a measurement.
{"formula": "NaYbP2S6", "space_group": "P-1", "property": "magnetic ground state among collinear orders", "method": {"name": "r²SCAN", "program": "dft", "known_error": "On compounds of Ce, Yb and the actinides in our tests, it told rightly whether a magnet has a net moment or is an antiferromagnet in 29 of 41, and gave moments to 30 of 43 that have no magnetic order."}, "notes": ["The moments are spins alone, and a site's is that within a sphere whose radius is about 0.4 of its atom's shortest bond.", "A label such as S3 counts that element's sites, in the structure's order.", "The values with spin–orbit coupling rest on a further run, with no atom moved and the spins started along c. All the others leave it out.", "r²SCAN binds trivalent Yb too weakly, by about 0.6 eV for each Yb atom beyond its usual error, and divalent YbCl₂ by 0.4, in our tests against measurement. It also puts Yb's filled 4f levels too high, which narrows the gap of a compound of divalent Yb or closes it.", "r²SCAN can give a metal moments that are too large, or that the real one lacks, and can choose the wrong order."], "caution": "Some of these results are doubtful; see the notes after them.", "structure": {"cell": {"a": 6.935, "b": 7.127, "c": 9.165, "alpha": 86.99, "beta": 87.95, "gamma": 88.47}, "sites": [["Na", "2i", 0.0333, 0.1053, 0.2174], ["Yb", "2i", 0.4785, 0.6182, 0.2474], ["P", "2i", 0.1501, 0.5366, 0.5281], ["P", "2i", 0.4343, 0.8907, 0.9355], ["S", "2i", 0.1497, 0.533, 0.7482], ["S", "2i", 0.2062, 0.7958, 0.0605], ["S", "2i", 0.2012, 0.7886, 0.427], ["S", "2i", 0.33, 0.3355, 0.4476], ["S", "2i", 0.3572, 0.3161, 0.0636], ["S", "2i", 0.3686, 0.0192, 0.7426]], "relaxed_in": "r²SCAN", "starting_structure": "a measured one from the Crystallography Open Database"}, "values": {"magnetic_order": "ferromagnetic", "kind_of_order_is_decided_in_this_method": false, "net_moment_μB_per_formula_unit": 1.0, "magnetisation_T": 0.051, "site_moments_μB": {"Yb": 0.68, "S3": 0.06}, "spin_polarisation_at_fermi_level_percent": -77, "with_spin_orbit": {"sizes_of_spin_moments_μB": {"Yb": 0.6}, "net_spin_moment_μB_per_formula_unit": 0.88}, "without_it_on_the_same_k_points": {"sizes_of_spin_moments_μB": {"Yb": 0.68}, "net_spin_moment_μB_per_formula_unit": 0.99}, "list_of_orders": [{"order": "parallel spins", "energy_meV_per_magnetic_atom": 0}, {"order": "spins opposed in all of the Yb–Yb pairs at 4.86 Å, all at 4.92 Å and none at 6.91 Å", "energy_meV_per_magnetic_atom": 0.8}, {"order": "spins opposed in none of the Yb–Yb pairs at 4.86 Å, all at 4.92 Å and all at 6.91 Å", "energy_meV_per_magnetic_atom": 1.1}, {"order": "spins opposed in all of the Yb–Yb pairs at 4.86 Å, all at 4.92 Å and all at 6.91 Å", "energy_meV_per_magnetic_atom": 1.2}]}, "ground_state": {"method": "r²SCAN", "program": "dft", "energy_above_hull_meV_per_atom": 0}, "notes_on_the_results": {"notes": ["By their coarse meshes of k-points, the list's energies can be several meV off.", "The polarisation is averaged over about 0.1 eV, and is negative since it favours the minority spin.", "Learned potentials relaxed some other structures of this formula and put them higher, and DFT didn't calculate them, so one may still be lower.", "The magnetic order is undecided, since the lowest states are too close to rank with confidence. One of them has opposed spins and no net moment, and the values are for another.", "This is the lowest state found from 17 collinear starts. The list's distances and energies, per Yb, are from rougher runs with fewer k-points, on the structure relaxed from parallel spins. With the full k-points, and relaxed only where that promised a gain, the best other state lies 1.2 meV per Yb higher. The list leaves out further states, from +1.2 up.", "The majority spin has a gap of 3.17 eV, with the Fermi level within 0.05 eV of its lower edge.", "With an open 4f shell on Yb, the crystal may really have a gap: in our tests r²SCAN left none in NaYbS₂, to which HSE06 gave 2.2 eV."]}}